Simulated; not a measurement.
{"material": "amorphous SiO₂/largely crystalline HfO₂ with an oxide layer of 75% Lu and 25% Al", "family": "dipole layers between amorphous silica and largely crystalline hafnia", "design": {"dopant": "Al", "codopant": "Lu", "share": 75}, "added_cations_1e14_per_cm2": {"Al": 1.81, "Lu": 5.44}, "method": "Learned potentials made this structure. NEP89 quenched the two films, and PET-MAD relaxed them, and then, with every mass set to 25 u, melted the middle of the stack at 5000 K, held it at 3200 K for 4.5 ps, cooled it to 1400 K in 9 ps and then to 100 K, and relaxed it. r²SCAN at 500 eV (PAW, Γ point, dipole correction) then relaxed it for up to 12 steps, towards 0.12 eV/Å. Atoms tagged 0 stayed where the potentials put them, and those tagged 2 moved as one body. The undoped stacks' and crystalline oxides' values were calculated beforehand in the DFT code, with the same PAW files. A threshold shift is the vacuum step of a blank, which is the same stack with a layer of HfO₂, less this stack's.", "check_against_measurements": "This method missed its check: for six elements, differences between mean shifts were 0.32 V off, where 0.25 was allowed and predicting no change gives 0.44. That supports a large change's direction, and not its size. The other quantities are unchecked. Measured with Al alone, in other stacks: +40 mV for each 10¹⁴/cm² (Suarez-Segovia et al., IEEE Electron Device Letters), and +0.12 V for 0.56 nm of its oxide (Zheng et al., IEEE Transactions on Electron Devices, 2022). No measured shift was compared for Lu.", "limits": "There is no silicon channel, gate metal or fixed charge, and the layer was put at the interface by hand. The potentials have no explicit long-range electrostatics. PET-MAD's energies favour large dipoles more than r²SCAN's do, so it probably exaggerates differences between layers. The slab's free faces can set its gap. The melt's height is fixed by an assumed volume for each oxide, which the added thickness mostly repeats.", "note": "This is one small glass. Its step scatters from glass to glass by 0.6 to 1.2 V, depending on the layer, so only the mean of many is a prediction. A state's shares are as the DFT code divides it among the atoms, and another division would give other shares.", "zero_of_the_shifts": "The blank only adds HfO₂ to HfO₂, which should shift nothing, yet its vacuum step lies 0.26 ± 0.05 V from that of the stack with no layer, for an unknown cause. So the zero of these shifts is unsure by about that much, and those from the blank were mostly more negative than the measured ones. This layer's mean shift is negative from the blank and positive from the stack with no layer, so the calculation doesn't show which way it moves a threshold.", "threshold_shift_of_all_cells_V": {"mean": -0.116, "standard_error": 0.075, "cells": 128, "mean_from_the_stack_with_no_layer": 0.149}, "r2SCAN": {"vacuum_step_hafnia_less_silica_eV": -0.897, "slab_gap_eV": 3.907, "highest_filled_state_shares": {"Si": 0.0, "O": 0.9, "Hf": 0.02, "Lu": 0.07, "Al": 0.01}, "lowest_empty_state_shares": {"Si": 0.0, "O": 0.41, "Hf": 0.58, "Lu": 0.01, "Al": 0.0}, "threshold_shift_V": -0.351, "largest_force_left_eV_per_angstrom": 0.109, "dopants": {"Al": {"effective_coordination_number": 3.94, "oxygen_bond_angstrom": 1.772, "share_of_its_oxygens_on_Si": 0.5, "share_of_its_oxygens_on_Hf": 0.38}, "Lu": {"effective_coordination_number": 5.32, "oxygen_bond_angstrom": 2.219, "share_of_its_oxygens_on_Si": 0.32, "share_of_its_oxygens_on_Hf": 0.71}}, "Si_O_Si_bridges": 42, "oxygens_on_one_Si": 12, "O_O_bonds": 0}, "structure_from_the_learned_potentials": {"cell_angstrom": [10.5, 10.5, 29.0], "elements": "Si O O O O O O Si O Si O O Si O Si Si O O O O O O O Si O Si Si Si O Si O O Si O Si O O O Si Si O O O O O O Si Si O O O O O O Si Si O O O O O Si Si O O O O Si O Si O Si Hf O O Hf O O Hf Hf Hf O O Hf O O Hf O O O O O O Hf Hf O O Hf O O O O O O O O Hf O O Hf O O Hf Hf O O Hf O O O O O O Hf O Hf O O O Hf O O O Hf Hf Hf Hf O O O O O Hf Hf Lu Al O O O Lu O O O O Lu Lu O O O O Lu Al O Lu", "tags": "11101010101011101001100101010110001111101001011000011100110100110100000121111222111222112121221211121112111222122122121122212111121221212121222211111111111111111111", "positions_angstrom": [[6.751, 5.895, 11.553], [4.494, 0.971, 11.825], [0.119, 5.676, 13.234], [4.388, 4.452, 6.188], [0.545, 8.258, 11.902], [7.135, 4.186, 6.121], [2.323, 10.189, 11.335], [8.097, 5.47, 6.497], [5.995, 4.82, 14.572], [2.338, 1.19, 5.933], [6.386, 1.567, 9.995], [5.652, 2.505, 7.566], [5.903, 8.131, 9.618], [6.89, 7.097, 10.455], [9.525, 5.256, 12.112], [0.326, 8.301, 8.558], [9.818, 3.843, 11.409], [5.387, 7.601, 8.166], [7.51, 8.94, 7.1], [6.621, 2.302, 14.987], [5.269, 6.241, 12.208], [2.685, 3.723, 7.901], [7.8, 0.941, 7.69], [9.873, 2.774, 10.118], [9.202, 10.196, 5.544], [5.648, 3.294, 14.119], [0.176, 9.542, 5.876], [4.463, 7.681, 11.99], [9.549, 5.746, 5.796], [2.947, 1.205, 11.461], [8.463, 8.747, 11.995], [5.148, 8.707, 5.904], [6.307, 1.23, 8.338], [0.181, 9.492, 7.49], [5.966, 1.568, 11.673], [9.633, 6.364, 10.912], [9.626, 8.587, 9.662], [4.505, 8.134, 10.445], [7.503, 4.465, 9.092], [5.132, 10.328, 6.161], [7.974, 5.68, 12.674], [1.743, 5.409, 5.961], [5.978, 4.854, 8.402], [9.697, 1.29, 10.648], [0.517, 6.892, 7.768], [3.078, 1.831, 9.932], [9.569, 7.941, 11.192], [0.481, 6.482, 6.194], [0.49, 7.967, 5.408], [2.345, 2.781, 5.475], [3.814, 0.568, 5.615], [6.68, 9.494, 9.603], [1.666, 8.379, 9.507], [2.192, 2.022, 12.594], [2.765, 4.144, 6.33], [6.256, 7.944, 6.836], [7.036, 4.613, 10.632], [7.444, 0.0, 15.823], [8.501, 5.274, 8.072], [6.029, 2.964, 12.52], [6.557, 0.323, 5.498], [7.849, 10.387, 6.429], [7.546, 1.599, 16.077], [6.997, 0.503, 12.335], [1.267, 0.123, 5.303], [0.774, 2.83, 9.272], [5.297, 0.058, 7.786], [2.272, 2.344, 8.646], [1.971, 1.234, 7.516], [5.749, 4.013, 7.012], [7.004, 6.656, 6.217], [1.911, 8.695, 11.061], [10.087, 2.171, 23.261], [1.269, 3.329, 15.317], [4.899, 3.606, 19.254], [0.89, 5.832, 19.593], [7.244, 5.41, 17.824], [3.689, 3.92, 23.688], [2.246, 7.418, 22.166], [4.837, 5.668, 23.254], [0.63, 1.71, 16.51], [1.681, 8.927, 17.852], [1.021, 7.757, 14.687], [10.085, 5.67, 23.27], [6.087, 5.669, 21.669], [6.129, 0.418, 23.636], [1.231, 2.073, 19.483], [9.178, 4.819, 15.949], [8.937, 7.421, 23.697], [10.199, 7.477, 19.847], [8.94, 0.427, 23.696], [1.993, 0.325, 20.121], [8.938, 3.919, 23.692], [4.836, 9.166, 23.26], [0.548, 9.372, 19.423], [0.836, 9.163, 21.685], [4.116, 2.954, 14.37], [8.76, 3.85, 17.573], [7.431, 3.817, 19.991], [0.88, 3.922, 23.634], [4.344, 6.114, 18.891], [2.461, 2.357, 17.9], [5.881, 7.431, 14.901], [3.364, 9.167, 21.872], [2.671, 5.887, 14.095], [7.31, 8.013, 17.306], [8.977, 9.075, 16.371], [8.616, 2.171, 21.872], [0.88, 0.42, 23.635], [7.502, 7.42, 22.163], [2.001, 4.037, 19.995], [3.688, 7.418, 23.687], [10.088, 9.17, 23.272], [6.072, 5.462, 19.496], [8.615, 9.172, 21.885], [3.361, 5.669, 21.871], [4.344, 6.165, 15.12], [0.843, 2.169, 21.679], [1.754, 5.605, 17.745], [7.179, 0.524, 20.008], [0.835, 5.673, 21.683], [3.367, 2.167, 21.878], [6.13, 3.925, 23.635], [3.272, 4.208, 18.098], [3.689, 0.416, 23.691], [3.395, 7.85, 18.301], [0.018, 3.091, 18.076], [4.671, 9.204, 18.699], [9.077, 2.143, 16.128], [7.503, 0.421, 22.168], [3.484, 7.684, 16.292], [8.614, 5.671, 21.882], [6.128, 7.415, 23.631], [8.736, 7.045, 18.513], [7.5, 3.922, 22.163], [6.359, 2.253, 19.54], [4.836, 2.168, 23.267], [7.176, 7.212, 19.967], [6.09, 2.175, 21.684], [9.587, 5.216, 18.92], [0.879, 7.421, 23.644], [6.09, 9.164, 21.678], [2.251, 3.918, 22.162], [2.252, 0.417, 22.164], [6.654, 9.163, 19.15], [1.468, 6.902, 13.253], [9.803, 7.198, 16.802], [8.407, 8.145, 14.707], [4.146, 4.804, 16.517], [6.805, 9.226, 13.858], [9.078, 9.206, 18.548], [7.119, 2.238, 17.601], [2.185, 7.441, 19.997], [0.201, 0.7, 18.452], [8.187, 10.42, 10.65], [7.553, 6.354, 15.538], [2.758, 7.545, 11.992], [10.485, 10.296, 15.959], [8.507, 3.169, 9.237], [4.905, 8.8, 12.986], [0.714, 5.571, 15.67], [2.484, 2.378, 14.321], [2.199, 0.906, 15.329], [1.925, 9.282, 15.731]]}, "structure_after_r2SCAN": {"cell_angstrom": [10.5, 10.5, 29.0], "elements": "Si O O O O O O Si O Si O O Si O Si Si O O O O O O O Si O Si Si Si O Si O O Si O Si O O O Si Si O O O O O O Si Si O O O O O O Si Si O O O O O Si Si O O O O Si O Si O Si Hf O O Hf O O Hf Hf Hf O O Hf O O Hf O O O O O O Hf Hf O O Hf O O O O O O O O Hf O O Hf O O Hf Hf O O Hf O O O O O O Hf O Hf O O O Hf O O O Hf Hf Hf Hf O O O O O Hf Hf Lu Al O O O Lu O O O O Lu Lu O O O O Lu Al O Lu", "tags": "11101010101011101001100101010110001111101001011000011100110100110100000121111222111222112121221211121112111222122122121122212111121221212121222211111111111111111111", "positions_angstrom": [[6.818, 5.837, 11.53], [4.56, 0.789, 11.717], [0.28, 5.524, 13.077], [4.388, 4.452, 6.188], [0.575, 8.188, 11.84], [7.135, 4.186, 6.121], [2.327, 10.141, 11.333], [8.097, 5.47, 6.497], [6.373, 4.527, 14.38], [2.338, 1.19, 5.933], [6.436, 1.482, 9.966], [5.652, 2.505, 7.566], [5.967, 8.09, 9.606], [6.929, 7.006, 10.397], [9.617, 5.156, 12.019], [0.326, 8.301, 8.558], [9.809, 3.72, 11.361], [5.387, 7.601, 8.166], [7.51, 8.94, 7.1], [7.003, 1.984, 14.787], [5.336, 6.199, 12.203], [2.685, 3.723, 7.901], [7.8, 0.941, 7.69], [9.87, 2.712, 10.046], [9.202, 10.196, 5.544], [5.997, 3.001, 14.001], [0.176, 9.542, 5.876], [4.506, 7.657, 12.021], [9.549, 5.746, 5.796], [3.028, 1.128, 11.385], [8.482, 8.577, 11.944], [5.148, 8.707, 5.904], [6.307, 1.23, 8.338], [0.181, 9.492, 7.49], [6.043, 1.351, 11.606], [9.719, 6.254, 10.806], [9.626, 8.52, 9.648], [4.639, 8.208, 10.521], [7.51, 4.44, 9.077], [5.132, 10.328, 6.161], [8.092, 5.629, 12.596], [1.743, 5.409, 5.961], [5.978, 4.854, 8.402], [9.739, 1.211, 10.528], [0.517, 6.892, 7.768], [3.121, 1.781, 9.877], [9.625, 7.816, 11.157], [0.481, 6.482, 6.194], [0.49, 7.967, 5.408], [2.345, 2.781, 5.475], [3.814, 0.568, 5.615], [6.77, 9.426, 9.527], [1.688, 8.392, 9.466], [2.361, 2.019, 12.506], [2.765, 4.144, 6.33], [6.256, 7.944, 6.836], [7.044, 4.543, 10.619], [7.853, -0.33, 15.629], [8.501, 5.274, 8.072], [6.251, 2.743, 12.39], [6.557, 0.323, 5.498], [7.849, 10.387, 6.429], [7.957, 1.27, 15.849], [7.026, 0.243, 12.254], [1.267, 0.123, 5.303], [0.789, 2.831, 9.251], [5.297, 0.058, 7.786], [2.272, 2.344, 8.646], [1.971, 1.234, 7.516], [5.749, 4.013, 7.012], [7.004, 6.656, 6.217], [1.927, 8.651, 11.032], [10.605, 1.786, 22.984], [1.644, 3.09, 15.227], [5.378, 3.244, 18.961], [1.353, 5.47, 19.342], [7.682, 5.071, 17.576], [4.208, 3.535, 23.411], [2.765, 7.033, 21.889], [5.356, 5.283, 22.977], [1.004, 1.36, 16.292], [2.161, 8.562, 17.581], [1.361, 7.526, 14.539], [10.604, 5.285, 22.993], [6.605, 5.284, 21.392], [6.647, 0.033, 23.359], [1.734, 1.71, 19.211], [9.57, 4.471, 15.734], [9.456, 7.036, 23.42], [10.692, 7.124, 19.594], [9.459, 0.042, 23.419], [2.502, -0.044, 19.844], [9.457, 3.534, 23.415], [5.354, 8.781, 22.983], [1.053, 9.008, 19.154], [1.355, 8.778, 21.408], [4.475, 2.664, 14.282], [9.178, 3.506, 17.36], [7.921, 3.427, 19.702], [1.398, 3.537, 23.358], [4.819, 5.735, 18.627], [2.924, 2.025, 17.636], [6.257, 7.109, 14.687], [3.883, 8.782, 21.595], [2.917, 5.584, 13.851], [7.771, 7.67, 17.071], [9.459, 8.728, 16.113], [9.135, 1.786, 21.596], [1.399, 0.035, 23.358], [8.021, 7.035, 21.886], [2.496, 3.678, 19.724], [4.207, 7.033, 23.41], [10.606, 8.785, 22.995], [6.542, 5.089, 19.238], [9.134, 8.787, 21.608], [3.879, 5.284, 21.594], [4.683, 5.858, 14.788], [1.362, 1.784, 21.402], [2.227, 5.292, 17.514], [7.663, 0.151, 19.734], [1.353, 5.288, 21.406], [3.886, 1.782, 21.601], [6.648, 3.54, 23.358], [3.747, 3.87, 17.827], [4.208, 0.031, 23.414], [3.852, 7.448, 18.013], [0.402, 2.691, 17.903], [5.136, 8.801, 18.398], [9.487, 1.803, 15.867], [8.022, 0.036, 21.891], [3.888, 7.324, 16.002], [9.133, 5.286, 21.605], [6.647, 7.03, 23.354], [9.213, 6.709, 18.273], [8.018, 3.537, 21.886], [6.813, 1.876, 19.288], [5.354, 1.784, 22.99], [7.655, 6.837, 19.716], [6.608, 1.79, 21.407], [10.056, 4.882, 18.648], [1.398, 7.036, 23.367], [6.608, 8.78, 21.401], [2.77, 3.533, 21.885], [2.771, 0.032, 21.887], [7.108, 8.788, 18.903], [1.688, 6.635, 13.123], [10.232, 6.841, 16.544], [8.752, 7.855, 14.497], [4.528, 4.542, 16.229], [7.045, 8.932, 13.799], [9.567, 8.846, 18.285], [7.543, 1.888, 17.359], [2.683, 7.061, 19.729], [0.702, 0.32, 18.189], [8.279, 10.293, 10.591], [7.938, 6.036, 15.34], [2.815, 7.464, 11.878], [10.945, 9.964, 15.707], [8.511, 3.137, 9.177], [4.852, 8.648, 13.185], [1.099, 5.279, 15.528], [2.821, 2.194, 14.205], [2.591, 0.66, 15.095], [2.437, 9.009, 15.462]]}, "run_times": ["melt and quench of 2 cells with the learned potential PET-MAD, 64 runs (164 atoms): 2,341 to 5,345 s each on 4 vCPUs (AMD EPYC, Intel Xeon).", "r²SCAN relaxation, 128 runs (164 atoms): 129 to 1,800 s each on 16 vCPUs (AMD EPYC, Intel Xeon).", "HSE06 single point, 4 runs (164 atoms): 453 to 1,175 s each on 16 vCPUs (AMD EPYC, Intel Xeon)."]}